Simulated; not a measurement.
{"formula": "La2Ag2O2TeS", "space_group": "P4mm", "property": "electric field gradients and quadrupole couplings", "method": {"name": "r²SCAN", "program": "dft", "known_error": "In our tests on 74 crystals, 83 quadrupole couplings of various elements lay typically 10% from the measured ones, and within 25% four times in five, though small ones can be far off."}, "notes": ["The gradients are for atoms at rest. Vzz is the tensor's principal value of largest size. A coupling is the size of eQVzz/h, for the isotope's tabulated quadrupole moment Q (Stone, IAEA, INDC(NDS)-0833, 2021). A site's number counts its element's sites in the structure's order.", "Spin–orbit coupling is left out, which can move the gradients at and beside Te. In our tests it moved some heavy elements' by next to nothing, and Bi's in Bi₂Se₃ by over half.", "The remaining notes are on the crystal's structure and ground state.", "r²SCAN puts Cu's and Ag's filled d levels too high, so such a compound's gap is typically 0.6 to 1.1 eV too narrow, and can close.", "With spin–orbit coupling a gap in r²SCAN is usually too narrow, so it needn't be nearer the real one than the gap without."], "structure": {"cell": {"a": 4.154, "c": 9.546}, "sites": [["Ag", "2c", 0.5, 0, 0], ["La", "1a", 0, 0, 0.3389], ["La", "1b", 0.5, 0.5, 0.589], ["O", "2c", 0.5, 0, 0.4658], ["Te", "1a", 0, 0, 0.7891], ["S", "1b", 0.5, 0.5, 0.1791]], "relaxed_in": "r²SCAN", "starting_structure": "a calculated one from the Open Quantum Materials Database"}, "values": {"sites": {"Ag": {"Vzz_1e21_V_per_m2": 1.78, "asymmetry": 0.54}, "La1": {"Vzz_1e21_V_per_m2": 11.5, "asymmetry": 0.0, "Vzz_axis": "along c", "isotope": "139La", "quadrupole_coupling_size_MHz": 57.1, "highest_NQR_line_MHz": 12.2}, "La2": {"Vzz_1e21_V_per_m2": 10.8, "asymmetry": 0.0, "Vzz_axis": "along c", "isotope": "139La", "quadrupole_coupling_size_MHz": 53.7, "highest_NQR_line_MHz": 11.5}, "O": {"Vzz_1e21_V_per_m2": -0.53, "asymmetry": 0.01, "isotope": "17O", "quadrupole_coupling_size_MHz": 0.327, "highest_NQR_line_MHz": 0.098}, "Te": {"Vzz_1e21_V_per_m2": 23.2, "asymmetry": 0.0}, "S": {"Vzz_1e21_V_per_m2": 1.66, "asymmetry": 0.0, "isotope": "33S", "quadrupole_coupling_size_MHz": 2.79, "highest_NQR_line_MHz": 1.39}}}, "ground_state": {"method": "r²SCAN", "program": "dft", "energy_above_hull_meV_per_atom": 39, "magnetic_order": "none"}, "run_times": {"this_property": ["r²SCAN single point with electric field gradients (8 atoms, 256 k-points): 8 s on 4 vCPUs (AMD EPYC)."]}}